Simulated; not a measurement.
{"formula": "Y4PtS3", "space_group": "Cmmm", "property": "orbital make-up of the electronic states", "method": {"name": "r²SCAN, with Löwdin's projections of the states", "program": "our DFT code", "known_error": "In our tests on 61 crystals, our DFT code and VASP agreed within 0.05 eV on a centre and 1 point on a share nine times in ten, but another choice of orbitals often changes a share by 10 to 60% of itself, and typically moves a centre by 0.1 eV, or by 0.3 for an early metal's d and 0.7 for a metal's p."}, "notes": ["Our DFT code projects the states on free atoms' orbitals, made orthogonal by Löwdin's method, and our own script averages over energy, so counts and shares are approximate.", "A shell's centre is the mean energy of the middle 80% of its filled states, over all its element's atoms, and its marks are the means around their 10% and 90% points. Its count includes its share of the bonds, so a formally empty shell has one too.", "Energies are from the Fermi level, and states are counted down to −12 eV, or −17 for Y 4d and S 3p. A shell may have gaps between its marks, so its centre is a mean and needn't be a level. Weight in a distant band can pull a mark far out, and the centre too.", "Densities of states are of both spins, and are converged to about 5%, except beside narrow peaks and in dips. Those at the Fermi level are averaged over about 0.1 eV, so beside a steep edge they take in its tail.", "The rest of the states lies in shells that aren't named, such as most elements' outer s, or in no orbital, as between the atoms. Most metals' empty p shells aren't projected on, so their neighbours' counts and shares take in part of that weight.", "The d shell of Y is wide enough to take in part of the neighbours' states, so its weight in the filled states and at the Fermi level can be too high.", "These states are calculated without spin–orbit coupling, which would split Pt 5d."], "values": {"filled_shells": {"Y 4d": {"electrons_per_atom": 2.1, "centre_eV": null, "lower_mark_eV": null, "upper_mark_eV": -0.3}, "Pt 5d": {"electrons_per_atom": 9.0, "centre_eV": -3.68, "lower_mark_eV": -4.5, "upper_mark_eV": -3.2}, "S 3p": {"electrons_per_atom": 4.7, "centre_eV": -5.07, "lower_mark_eV": -6.1, "upper_mark_eV": -3.9}}, "states_at_the_fermi_level_per_eV_per_atom": 0.45, "mean_states_per_eV_per_atom_in_ranges_from_the_fermi_level": {"−1.5 to 0 eV": 0.33, "−0.3 to 0 eV": 0.55, "0 to 0.3 eV": 0.52, "0 to 1.5 eV": 0.47}, "shares_at_the_fermi_level_percent": {"Y 4d": 75, "S 3p": 6, "Pt 5d": 3, "the rest": 16}, "states_at_the_fermi_level_per_eV_per_atom_of_its_element": {"Y 4d": 0.67, "Pt 5d": 0.1, "S 3p": 0.068}}, "structure": {"cell": {"a": 8.028, "b": 11.302, "c": 3.912}, "sites": [["Y", "4g", 0.2548, 0, 0], ["Y", "4j", 0, 0.25, 0.5], ["Pt", "2c", 0.5, 0, 0.5], ["S", "2d", 0, 0, 0.5], ["S", "4e", 0.25, 0.25, 0]], "relaxed_in": "r²SCAN", "starting_structure": "a calculated one from the Alexandria database"}, "ground_state": {"method": "r²SCAN", "program": "our DFT code", "energy_above_hull_meV_per_atom": 37, "magnetic_order": "none"}, "notes_on_the_results": {"notes": ["Part of Y 4d lies far down, among the s bands, which pull its lower mark down to −9.2 eV, and can pull its centre too, which comes out at −3.35 eV, so neither is given as a value.", "Within 1.5 eV of the Fermi level the density of states, per eV and atom and averaged over about 0.1 eV, is highest (0.68) at −0.45 eV. It stays above half of that from −0.78 to +0.47 eV. Unaveraged, it is under 0.002, as in a gap or a very light band, from about −2.73 to −1.18 eV."]}, "run_times": {"this_property": ["Our DFT code, r²SCAN single point with density of states (8 atoms, 324 k-points, 1,700-point k-mesh for the density of states): 17 s on 16 vCPUs (AMD EPYC)."]}}